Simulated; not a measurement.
{"formula": "K4SrCl6", "space_group": "R-3c", "property": "electric field gradients and quadrupole couplings", "method": {"name": "r²SCAN+rVV10", "program": "dft", "known_error": "In our tests on 74 crystals, 83 quadrupole couplings of various elements lay typically 10% from the measured ones, and within 25% four times in five, though small ones can be far off."}, "notes": ["The gradients are for atoms at rest. Vzz is the tensor's principal value of largest size. A coupling is the size of eQVzz/h, for the isotope's tabulated quadrupole moment Q (Stone, IAEA, INDC(NDS)-0833, 2021). A site's number counts its element's sites in the structure's order.", "The remaining notes are on the crystal's structure and ground state.", "The gap of a halide in r²SCAN+rVV10 is typically 25 to 35% too narrow, by our tests."], "values": {"sites": {"K1": {"Vzz_1e21_V_per_m2": -0.92, "asymmetry": 0.0, "isotope": "39K", "quadrupole_coupling_size_MHz": 1.35, "highest_NQR_line_MHz": 0.673}, "K2": {"Vzz_1e21_V_per_m2": 0.37, "asymmetry": 0.53, "isotope": "39K", "quadrupole_coupling_size_MHz": 0.533, "highest_NQR_line_MHz": 0.279}, "Sr": {"Vzz_1e21_V_per_m2": -0.27, "asymmetry": 0.0, "isotope": "87Sr", "quadrupole_coupling_size_MHz": 1.97, "highest_NQR_line_MHz": 0.329}, "Cl": {"Vzz_1e21_V_per_m2": 0.94, "asymmetry": 0.65, "Vzz_axis": "at 57° to its shortest bond (to Sr)", "isotope": "35Cl", "quadrupole_coupling_size_MHz": 1.85, "highest_NQR_line_MHz": 0.989}}}, "structure": {"cell": {"a": 12.314, "c": 15.117}, "sites": [["K", "6a", 0, 0, 0.25], ["K", "18e", 0.3747, 0, 0.25], ["Sr", "6b", 0, 0, 0], ["Cl", "36f", 0.0315, 0.1995, 0.3903]], "relaxed_in": "r²SCAN+rVV10", "starting_structure": "a calculated one from the Alexandria database"}, "ground_state": {"method": "r²SCAN+rVV10", "program": "dft", "energy_above_hull_meV_per_atom": 45, "magnetic_order": "none"}, "notes_on_the_results": {"notes": ["By Löwdin's projections, Cl's p orbital along the axis of Vzz holds 1.89 electrons, and the two across it 1.90 each on average. These counts move charge from anions to cations, so they compare only between sites with like neighbours, and to about 0.03 electron. In our tests an imbalance of under 0.2 electron followed the gradient poorly."]}, "run_times": {"this_property": ["r²SCAN+rVV10 single point with electric field gradients (22 atoms, 54 k-points): 8 s on 16 vCPUs (Intel Xeon).", "r²SCAN+rVV10 single point (22 atoms, 54 k-points): 17 s on 16 vCPUs (Intel Xeon).", "Together these used 6.7 vCPU-minutes."]}}